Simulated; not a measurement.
{"formula": "LaAu2Ge2", "space_group": "I4/mmm", "property": "relaxed structure and ground state", "method": {"name": "LAK", "program": "VASP 6.6.1", "in_general": "The crystal is relaxed with density functional theory in VASP, a plane-wave PAW code, using LAK, a meta-GGA functional, with spin. DFT starts from a learned potential's guess (PET-MAD or PET-OMat) where that lies near the starting structure, and from the starting structure too where the guess goes far. A few collinear magnetic orders are tried wherever a moment survives, and the relaxation keeps the starting symmetry unless such an order lowers it. All this is at 0 K, for perfectly ordered crystals, without zero-point energy, spin–orbit coupling, a Hubbard U or long-range dispersion forces. VASP gives the energies, forces and stresses, and our own optimiser moves the atoms and the cell, with the stress corrected for the finite cutoff."}, "values": {"volume_Å3_per_atom": 22.01, "density_g_per_cm3": 10.23, "formation_energy_eV_per_atom": -0.532, "band_gap_eV": 0.0, "magnetic_order": "none"}, "structure": {"cell": {"a": 4.538, "c": 10.69}, "sites": [["La", "2a", 0, 0, 0], ["Au", "4d", 0, 0.5, 0.25], ["Ge", "4e", 0, 0, 0.3834]], "relaxed_in": "LAK", "starting_structure": "a calculated one from the Alexandria database", "before_relaxation": {"space_group": "I4/mmm", "cell": {"a": 4.516, "c": 10.514}, "sites": [["La", "2a", 0, 0, 0], ["Au", "4d", 0, 0.5, 0.25], ["Ge", "4e", 0, 0, 0.3815]]}}, "notes_on_the_results": {"notes": ["Relaxed LaAu₂Ge₂: space group I4/mmm, 5 atoms in the primitive cell, 22.01 Å³ per atom, 10.23 g/cm³", "Neighbours: La has 8 Ge at 3.44 Å and 8 Au at 3.51 Å [2 more Ge at 4.10 Å]. Au has 4 Ge at 2.68 Å, 4 Au at 3.21 Å and 4 La at 3.51 Å. Ge has 1 Ge at 2.49 Å, 4 Au at 2.68 Å and 4 La at 3.44 Å [1 more La at 4.10 Å].", "Formation energy: −0.532 eV per atom, from double hcp La (space group P6_3/mmc, antiferromagnetic in LAK, unlike the real metal), fcc Au (space group Fm-3m) and Ge (space group Fd-3m).", "Magnetism: no moments. No lower state came from starting with parallel spins.", "Band gap (LAK): none, so it is a metal. The density of states at the Fermi level, averaged over about 0.1 eV, is 0.29 per eV per atom."]}, "run_times": {"this_calculation": ["The learned potential PET-MAD, first guess at the structure, which DFT may not use (5 atoms): 12 s on 4 vCPUs (Intel Xeon).", "VASP, LAK single point, 4 runs (5 atoms): from 1.7 min (200 k-points, light settings) to 3.3 min (400 k-points) on 4 vCPUs (AMD EPYC), summing to 11 min.", "The learned potential PET-OMat, finite-difference Hessian to precondition DFT's relaxation (5 atoms): 14 s on 4 vCPUs (Intel Xeon).", "VASP, LAK relaxation (5 atoms, 200 k-points, 5 steps): 8.5 min on 4 vCPUs (AMD EPYC).", "VASP, LAK single point with band energies (5 atoms, 400 k-points, bands at 111 k-points): 4.0 min on 16 vCPUs (AMD EPYC).", "Together these used 2.4 vCPU-hours."]}}